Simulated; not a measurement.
{"formula": "Ta3SeBr6Cl", "space_group": "P3m1", "property": "spin–orbit splittings at the band edges", "method": {"name": "r²SCAN with spin–orbit coupling", "program": "dft", "known_error": "In our tests on 11 semiconductors with no atom heavier than tellurium, r²SCAN's split-off energies were typically 5% under the measured ones (in Carrier and Wei, arXiv:cond-mat/0403409), while its gaps are usually too narrow, and its spin splittings have had only one test against measurement (Sakano et al., arXiv:1205.3005)."}, "notes": ["The bands, and so the gap, were made self-consistent with spin–orbit coupling, with no atom moved.", "Coordinates of k are in the reciprocal axes of the conventional cell."], "caution": "The crystal's structure or ground state is in some doubt; see the notes after the results.", "values": {"r²SCAN_gap_without_the_coupling_eV": 0.95, "r²SCAN_gap_with_the_coupling_eV": 0.96, "valence_top_at": "near k = (0.46, 0, 0.04)", "conduction_bottom_at": "near k = (0.42, 0, 0)", "valence_spin_splitting_meV": 9, "valence_spin_splitting_coefficient_α_eV_Å": 0.09, "conduction_spin_splitting_meV": 20, "conduction_spin_splitting_coefficient_α_eV_Å": 0.12}, "structure": {"cell": {"a": 7.043, "c": 6.476}, "sites": [["Ta", "3d", 0.1357, 0.8643, 0], ["Se", "1a", 0, 0, 0.2918], ["Br", "3d", 0.5018, 0.4982, 0.2216], ["Br", "3d", 0.83, 0.17, 0.7375], ["Cl", "1b", "1/3", "2/3", 0.8077]], "relaxed_in": "r²SCAN+rVV10", "starting_structure": "a calculated one, made by putting other elements into a structure from the Materials Project or the Crystallography Open Database and relaxing it with the learned potential PET-OMat"}, "ground_state": {"method": "r²SCAN+rVV10", "program": "dft", "energy_above_hull_meV_per_atom": 10, "magnetic_order": "none"}, "notes_on_the_results": {"notes": ["Without the coupling, neither edge is a threefold level that lies clear of the other bands, so no split-off energy is given.", "Spins at the valence edge: the band's two branches lie 9.5 meV apart. The edge lies 0.059 Å⁻¹ from M, where time reversal makes them meet, and 2.7 meV higher than the band there. Near M they part by 2αk, with a linear coefficient α of 0.09 eV Å roughly along [2 1 −1], 0.06 along [0 1 0], and next to nothing at right angles to both. The spins mix Rashba's pattern with Dresselhaus's. Their component along any one axis makes up at most 68% of their squared length, with each direction of k weighted by its splitting squared. The points that are equivalent to it, or nearly, have other axes, and over them all the share is 44%. Rashba's pattern makes up 27% of the spins' squared length, with the same weights.", "Spins at the conduction edge: the band's two branches lie 20 meV apart. The edge lies 0.086 Å⁻¹ from M, where time reversal makes them meet, and 3.6 meV lower than the band there. Near M they part by 2αk, with a linear coefficient α of 0.12 eV Å roughly along [2 1 0] and next to nothing across it. The spins keep mostly to one axis, along [0 1 0]. Their component along it makes up 96% of their squared length, with each direction of k weighted by its splitting squared. The points that are equivalent to it, or nearly, have other axes, and over them all the share is 50%. Rashba's pattern makes up 68% of the spins' squared length, with the same weights.", "The remaining notes are on the crystal's structure and ground state.", "At its size, the gap in r²SCAN+rVV10 is typically 20 to 40% too narrow, by our tests, and can be under half the real one."]}, "run_times": {"this_property": ["r²SCAN single point, 2 runs (11 atoms): 13 s (48 k-points) and 21 s (162 k-points) on 4 vCPUs (Intel Xeon).", "r²SCAN single point with band energies (11 atoms, 5×5×5 k-mesh, bands at 76 k-points): 6 s on 16 vCPUs (AMD EPYC).", "r²SCAN single point with band energies (11 atoms, 5×5×5 k-mesh, bands at 18 k-points): 20 s on 4 vCPUs (AMD EPYC).", "r²SCAN+SOC single point with band energies (11 atoms, 80 k-points, with a search for the band edges over many further k-points): 15 s on 16 vCPUs (AMD EPYC).", "Together these used 9.2 vCPU-minutes."]}}